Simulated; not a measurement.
{"material": "amorphous SiO₂/largely crystalline HfO₂ with an oxide layer of 50% Ga and 50% Sr", "family": "dipole layers between amorphous silica and largely crystalline hafnia", "design": {"dopant": "Sr", "codopant": "Ga", "share": 50}, "added_cations_1e14_per_cm2": {"Ga": 3.63, "Sr": 3.63}, "method": "Learned potentials made this structure. NEP89 quenched the two films, and PET-MAD relaxed them, and then, with every mass set to 25 u, melted the middle of the stack at 5000 K, held it at 3200 K for 4.5 ps, cooled it to 1400 K in 9 ps and then to 100 K, and relaxed it. r²SCAN at 500 eV (PAW, Γ point, dipole correction) then relaxed it for up to 12 steps, towards 0.12 eV/Å. Atoms tagged 0 stayed where the potentials put them, and those tagged 2 moved as one body. The undoped stacks' and crystalline oxides' values were calculated beforehand in the DFT code, with the same PAW files. A threshold shift is the vacuum step of a blank, which is the same stack with a layer of HfO₂, less this stack's.", "check_against_measurements": "This method missed its check: for six elements, differences between mean shifts were 0.32 V off, where 0.25 was allowed and predicting no change gives 0.44. That supports a large change's direction, and not its size. The other quantities are unchecked. No measured shift was compared for Ga. Measured with Sr alone, in other stacks: the most negative of five caps of unknown dose (Kirsch et al., Applied Physics Letters, 2008), whose shifts were 0.25 to 0.6 V in size (Sivasubramani et al., VLSI Symposium 2007).", "limits": "There is no silicon channel, gate metal or fixed charge, and the layer was put at the interface by hand. The potentials have no explicit long-range electrostatics. PET-MAD's energies favour large dipoles more than r²SCAN's do, so it probably exaggerates differences between layers. The slab's free faces can set its gap. The melt's height is fixed by an assumed volume for each oxide, which the added thickness mostly repeats.", "note": "This is one small glass. Its step scatters from glass to glass by 0.6 to 1.2 V, depending on the layer, so only the mean of many is a prediction. A state's shares are as the DFT code divides it among the atoms, and another division would give other shares.", "zero_of_the_shifts": "The blank only adds HfO₂ to HfO₂, which should shift nothing, yet its vacuum step lies 0.26 ± 0.05 V from that of the stack with no layer, for an unknown cause. So the zero of these shifts is unsure by about that much, and those from the blank were mostly more negative than the measured ones.", "threshold_shift_of_all_cells_V": {"mean": -0.615, "standard_error": 0.08, "cells": 128, "mean_from_the_stack_with_no_layer": -0.35}, "r2SCAN": {"vacuum_step_hafnia_less_silica_eV": -0.56, "slab_gap_eV": 4.065, "highest_filled_state_shares": {"Si": 0.04, "O": 0.94, "Hf": 0.01, "Sr": 0.01, "Ga": 0.0}, "lowest_empty_state_shares": {"Si": 0.04, "O": 0.56, "Hf": 0.24, "Sr": 0.03, "Ga": 0.12}, "threshold_shift_V": -0.836, "largest_force_left_eV_per_angstrom": 0.062, "dopants": {"Ga": {"effective_coordination_number": 4.17, "oxygen_bond_angstrom": 1.882, "share_of_its_oxygens_on_Si": 0.33, "share_of_its_oxygens_on_Hf": 0.53}, "Sr": {"effective_coordination_number": 4.8, "oxygen_bond_angstrom": 2.549, "share_of_its_oxygens_on_Si": 0.56, "share_of_its_oxygens_on_Hf": 0.39}}, "Si_O_Si_bridges": 44, "oxygens_on_one_Si": 8, "O_O_bonds": 0}, "structure_from_the_learned_potentials": {"cell_angstrom": [10.5, 10.5, 29.0], "elements": "Si O O Si O O O O O O O O O O Si O O O O Si O Si O Si O O O Si O O Si O Si Si O O O O O Si O O Si Si Si Si Si O O O O O O Si Si O O O Si Si Si Si O O O O O O Si Si O O O O Hf O O Hf Hf O O Hf O O O O O Hf Hf O O Hf Hf O O Hf O O O O O Hf O O O Hf Hf Hf O O Hf O O O Hf O O O O O O O O Hf O Hf Hf Hf Hf O O O O O O O O Hf Hf Hf Hf O O O Sr O Ga Ga Sr O O Sr Sr Ga O O O O O O Ga O", "tags": "100111110011010010000000101011011001100100010100000110010011110011111001221221222221111112221121211121212221121212221122112211212111221212221111111111111111111111", "positions_angstrom": [[5.579, 5.067, 10.039], [6.033, 1.217, 6.446], [3.886, 8.082, 8.762], [3.195, 4.351, 12.094], [1.498, 1.072, 12.097], [1.45, 6.717, 11.826], [10.346, 0.535, 9.862], [6.337, 3.635, 10.026], [4.447, 2.524, 8.173], [1.002, 2.716, 5.41], [3.549, 2.826, 12.545], [7.375, 1.413, 10.754], [8.086, 0.843, 8.132], [1.221, 7.947, 9.694], [3.244, 1.565, 8.703], [6.092, 9.52, 7.978], [1.427, 3.624, 15.135], [9.304, 9.105, 8.181], [6.905, 5.936, 6.175], [1.547, 9.244, 6.013], [5.449, 5.414, 8.425], [9.769, 4.477, 8.642], [0.288, 3.91, 7.542], [2.596, 6.413, 6.136], [7.228, 9.987, 12.861], [10.462, 9.365, 5.734], [8.286, 9.641, 10.403], [6.982, 0.121, 7.149], [3.354, 5.263, 13.415], [4.146, 4.872, 10.866], [2.14, 1.703, 6.024], [7.893, 3.429, 12.219], [7.83, 8.918, 14.042], [4.805, 9.402, 8.95], [7.857, 9.764, 6.08], [8.914, 3.427, 9.581], [2.957, 8.896, 11.326], [8.753, 5.523, 7.952], [1.642, 5.239, 5.538], [3.06, 1.488, 11.807], [5.622, 3.816, 6.274], [9.032, 7.354, 6.117], [8.516, 5.862, 6.388], [7.962, 0.204, 11.624], [4.952, 2.414, 6.622], [0.232, 0.314, 11.476], [9.152, 8.893, 6.546], [4.192, 6.049, 6.117], [2.104, 0.169, 5.472], [2.278, 7.878, 5.431], [9.487, 4.816, 5.527], [2.955, 1.853, 10.229], [0.418, 9.216, 11.782], [5.515, 5.344, 6.789], [2.284, 7.912, 8.514], [5.334, 9.453, 10.473], [2.138, 6.531, 7.691], [2.01, 1.713, 7.66], [9.026, 10.403, 9.114], [1.557, 8.195, 11.248], [0.604, 5.402, 11.314], [7.686, 3.062, 10.708], [3.814, 0.082, 8.54], [1.738, 9.137, 7.617], [0.087, 5.403, 9.751], [9.386, 0.722, 12.289], [6.415, 6.167, 10.844], [4.13, 0.387, 12.281], [4.443, 9.319, 11.867], [0.465, 4.179, 5.952], [3.65, 2.209, 5.675], [4.967, 8.315, 12.917], [7.242, 10.234, 23.524], [1.994, 3.223, 23.541], [7.016, 8.503, 19.371], [1.994, 10.227, 23.529], [4.437, 6.72, 23.59], [1.92, 8.351, 19.253], [5.866, 3.223, 22.05], [9.681, 3.227, 23.587], [7.241, 3.23, 23.518], [0.621, 10.228, 22.058], [9.683, 6.73, 23.581], [0.682, 4.946, 17.959], [9.751, 5.54, 12.149], [3.465, 3.758, 18.627], [3.514, 5.847, 16.212], [4.936, 3.367, 17.123], [7.042, 5.15, 19.522], [1.994, 6.73, 23.54], [4.437, 3.218, 23.585], [0.623, 3.229, 22.066], [2.082, 4.896, 19.431], [8.956, 1.945, 19.007], [10.006, 4.978, 21.772], [3.772, 0.011, 16.753], [2.03, 8.475, 21.578], [3.562, 0.707, 18.622], [1.13, 10.197, 19.845], [0.744, 6.478, 14.719], [7.278, 8.477, 21.573], [9.892, 6.553, 18.237], [10.005, 8.479, 21.766], [8.61, 4.706, 18.361], [2.033, 4.98, 21.585], [8.536, 8.478, 23.155], [3.286, 1.47, 23.163], [7.11, 1.378, 19.264], [3.289, 8.633, 17.641], [7.28, 4.985, 21.569], [1.968, 1.446, 19.387], [4.437, 10.22, 23.588], [0.794, 6.71, 19.952], [9.683, 10.228, 23.581], [8.533, 1.478, 23.152], [7.277, 1.478, 21.566], [5.501, 10.302, 15.99], [8.394, 6.992, 19.484], [10.005, 1.481, 21.768], [4.75, 1.471, 21.766], [6.194, 2.012, 17.655], [3.204, 6.623, 19.214], [4.755, 4.974, 21.775], [3.286, 8.47, 23.163], [6.111, 3.935, 15.547], [4.429, 6.825, 17.659], [8.533, 4.978, 23.155], [7.757, 4.957, 16.278], [5.868, 10.224, 22.055], [0.917, 3.208, 19.93], [6.791, 8.066, 14.929], [5.972, 5.24, 17.74], [2.03, 1.482, 21.578], [4.754, 8.472, 21.772], [6.327, 3.282, 19.936], [7.243, 6.729, 23.534], [7.78, 9.897, 18.101], [0.624, 6.728, 22.063], [5.872, 6.724, 22.06], [3.289, 4.971, 23.168], [9.991, 3.154, 17.894], [6.055, 8.023, 17.624], [6.097, 10.221, 20.001], [8.097, 5.326, 14.385], [7.64, 2.34, 14.276], [2.05, 0.198, 15.623], [6.96, 9.316, 16.453], [2.194, 5.288, 14.944], [0.302, 8.873, 15.545], [8.477, 9.89, 15.202], [1.081, 1.913, 17.573], [5.746, 6.206, 13.447], [8.491, 7.148, 10.66], [9.611, 6.198, 13.891], [5.864, 6.767, 19.941], [1.646, 4.211, 11.565], [8.884, 6.685, 16.568], [0.543, 8.176, 17.851], [8.9, 7.923, 13.31], [3.754, 2.086, 16.187], [1.929, 2.069, 15.83], [8.919, 3.298, 16.219]]}, "structure_after_r2SCAN": {"cell_angstrom": [10.5, 10.5, 29.0], "elements": "Si O O Si O O O O O O O O O O Si O O O O Si O Si O Si O O O Si O O Si O Si Si O O O O O Si O O Si Si Si Si Si O O O O O O Si Si O O O Si Si Si Si O O O O O O Si Si O O O O Hf O O Hf Hf O O Hf O O O O O Hf Hf O O Hf Hf O O Hf O O O O O Hf O O O Hf Hf Hf O O Hf O O O Hf O O O O O O O O Hf O Hf Hf Hf Hf O O O O O O O O Hf Hf Hf Hf O O O Sr O Ga Ga Sr O O Sr Sr Ga O O O O O O Ga O", "tags": "100111110011010010000000101011011001100100010100000110010011110011111001221221222221111112221121211121212221121212221122112211212111221212221111111111111111111111", "positions_angstrom": [[5.541, 5.149, 10.05], [6.033, 1.217, 6.446], [3.886, 8.082, 8.762], [3.122, 4.475, 12.103], [1.443, 1.155, 12.076], [1.634, 6.791, 11.718], [10.363, 0.546, 9.818], [6.336, 3.749, 10.108], [4.447, 2.524, 8.173], [1.002, 2.716, 5.41], [3.454, 2.943, 12.551], [7.367, 1.506, 10.638], [8.086, 0.843, 8.132], [1.17, 7.984, 9.655], [3.244, 1.565, 8.703], [6.092, 9.52, 7.978], [1.127, 4.222, 14.973], [9.304, 9.105, 8.181], [6.905, 5.936, 6.175], [1.547, 9.244, 6.013], [5.449, 5.414, 8.425], [9.769, 4.477, 8.642], [0.288, 3.91, 7.542], [2.596, 6.413, 6.136], [7.03, 10.194, 12.729], [10.462, 9.365, 5.734], [8.254, 9.705, 10.373], [6.982, 0.121, 7.149], [3.315, 5.418, 13.391], [4.109, 4.95, 10.874], [2.14, 1.703, 6.024], [7.89, 3.412, 12.28], [7.725, 9.284, 13.964], [4.805, 9.402, 8.95], [7.857, 9.764, 6.08], [8.905, 3.471, 9.6], [2.906, 9.131, 11.136], [8.753, 5.523, 7.952], [1.642, 5.239, 5.538], [2.993, 1.606, 11.787], [5.622, 3.816, 6.274], [9.032, 7.354, 6.117], [8.516, 5.862, 6.388], [7.908, 0.321, 11.552], [4.952, 2.414, 6.622], [0.208, 0.357, 11.438], [9.152, 8.893, 6.546], [4.192, 6.049, 6.117], [2.104, 0.169, 5.472], [2.278, 7.878, 5.431], [9.487, 4.816, 5.527], [2.907, 1.928, 10.202], [0.43, 9.266, 11.775], [5.515, 5.344, 6.789], [2.284, 7.912, 8.514], [5.331, 9.492, 10.474], [2.138, 6.531, 7.691], [2.01, 1.713, 7.66], [9.031, 10.42, 9.1], [1.577, 8.29, 11.186], [0.608, 5.564, 11.285], [7.685, 3.133, 10.749], [3.814, 0.082, 8.54], [1.738, 9.137, 7.617], [0.087, 5.433, 9.723], [9.35, 0.746, 12.222], [6.346, 6.32, 10.782], [4.104, 0.536, 12.229], [4.364, 9.468, 11.823], [0.465, 4.179, 5.952], [3.65, 2.209, 5.675], [4.686, 8.457, 12.944], [7.069, 11.043, 23.19], [1.821, 4.032, 23.208], [6.851, 9.323, 19.084], [1.822, 11.036, 23.196], [4.265, 7.529, 23.257], [1.723, 9.16, 18.874], [5.694, 4.032, 21.716], [9.509, 4.036, 23.254], [7.069, 4.039, 23.184], [0.449, 11.037, 21.724], [9.51, 7.539, 23.248], [0.561, 5.684, 17.629], [9.781, 5.946, 12.086], [3.194, 4.268, 18.471], [3.423, 6.186, 16.158], [4.66, 4.191, 16.804], [6.908, 5.947, 19.187], [1.821, 7.539, 23.206], [4.265, 4.027, 23.252], [0.451, 4.038, 21.733], [1.904, 5.642, 19.119], [8.754, 2.689, 18.724], [9.834, 5.786, 21.438], [3.69, 0.677, 16.396], [1.858, 9.284, 21.244], [3.406, 1.292, 18.258], [1.017, 10.996, 19.514], [0.786, 7.058, 14.495], [7.106, 9.286, 21.239], [9.758, 7.281, 17.875], [9.832, 9.288, 21.432], [8.492, 5.439, 18.067], [1.86, 5.789, 21.251], [8.364, 9.287, 22.821], [3.113, 2.279, 22.829], [6.892, 2.206, 18.95], [3.094, 9.279, 17.188], [7.107, 5.794, 21.235], [1.935, 2.26, 19.068], [4.264, 11.029, 23.254], [0.617, 7.512, 19.6], [9.51, 11.037, 23.247], [8.36, 2.287, 22.818], [7.104, 2.287, 21.232], [5.467, 11.137, 15.581], [8.203, 7.778, 19.044], [9.833, 2.29, 21.434], [4.578, 2.28, 21.433], [5.997, 2.86, 17.321], [3.037, 7.369, 18.921], [4.583, 5.783, 21.442], [3.113, 9.279, 22.83], [5.907, 4.628, 15.232], [4.289, 7.556, 17.424], [8.361, 5.786, 22.821], [7.619, 5.534, 15.96], [5.695, 11.032, 21.722], [0.694, 3.986, 19.6], [6.663, 8.523, 14.892], [5.84, 6.003, 17.425], [1.857, 2.291, 21.244], [4.581, 9.28, 21.439], [6.14, 4.096, 19.613], [7.071, 7.538, 23.2], [7.607, 10.677, 17.803], [0.452, 7.537, 21.73], [5.7, 7.533, 21.727], [3.116, 5.78, 22.834], [9.854, 3.849, 17.639], [5.771, 8.907, 17.401], [5.902, 11.041, 19.675], [7.98, 5.849, 14.082], [7.187, 2.5, 14.45], [1.959, 0.837, 15.307], [6.79, 10.017, 16.204], [2.089, 5.775, 14.814], [0.271, 9.492, 15.116], [8.325, 10.427, 14.994], [0.917, 2.566, 17.312], [5.658, 6.389, 13.267], [8.457, 7.209, 10.443], [9.582, 6.688, 13.841], [5.688, 7.555, 19.594], [1.568, 4.315, 11.594], [8.926, 7.204, 16.106], [0.35, 8.947, 17.485], [8.883, 8.381, 13.291], [3.57, 2.792, 15.92], [1.74, 2.671, 15.571], [8.703, 3.855, 16.003]]}, "run_times": ["melt and quench of 2 cells with the learned potential PET-MAD, 64 runs (162 atoms): 2,303 to 5,479 s each on 4 vCPUs (AMD EPYC, Intel Xeon).", "r²SCAN relaxation, 128 runs (162 atoms): 106 to 926 s each on 16 vCPUs (AMD EPYC, Intel Xeon).", "HSE06 single point, 4 runs (162 atoms): 407 to 569 s each on 16 vCPUs (AMD EPYC)."]}